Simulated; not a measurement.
{"formula": "SrCo2Al9", "space_group": "P6/mmm", "property": "Bader charges", "method": {"name": "r²SCAN, with Bader's analysis of the density", "program": "our DFT code", "known_error": "In our tests on over 100 crystals, our DFT code's and VASP's mean charges of an element differed by 0.01 e in the median, and by about 0.3 e at most, in perchlorates, where our DFT code's match a calculation with all the electrons."}, "notes": ["Sites are numbered by element in the order of the structure's list, and are given only where an element's atoms differ by 0.05 e or more.", "A Bader charge is not an oxidation state: in a salt it's usually smaller, and in an alloy it also counts how the atoms share the space.", "Our own script averages the atoms' charges, and gives any maximum of the density on a bond between two like atoms of a non-metal or metalloid to those atoms.", "Electrons between the atoms, as in an electride, count as an atom's unless the density has a maximum there."], "structure": {"cell": {"a": 7.85, "c": 3.899}, "sites": [["Sr", "1a", 0, 0, 0], ["Co", "2c", "1/3", "2/3", 0], ["Al", "3f", 0.5, 0, 0], ["Al", "6m", 0.2152, 0.4304, 0.5]], "relaxed_in": "r²SCAN", "starting_structure": "a calculated one from the Materials Project"}, "values": {"mean_charges_e": {"Sr": 1.37, "Co": -5.25, "Al": 1.02}, "charges_of_unlike_sites_e": {"Al1": 1.58, "Al2": 0.73}, "mean_basin_volumes_Å3": {"Sr": 20.6, "Co": 34.6, "Al": 13.1}}, "ground_state": {"method": "r²SCAN", "program": "our DFT code", "energy_above_hull_meV_per_atom": 0, "magnetic_order": "none"}, "run_times": {"this_property": ["Our DFT code, r²SCAN single point with Bader charges (12 atoms, 637 k-points): 32 s on 4 vCPUs (AMD EPYC)."]}}